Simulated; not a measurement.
{"formula": "KZrSnF7", "space_group": "Pmna", "property": "infrared spectrum", "method": {"name": "r²SCAN, from the harmonic vibrations at Γ and the Born charges", "program": "dft", "known_error": "In our tests of r²SCAN on 200 measured infrared and Raman lines of 41 crystals, half of the frequencies were within 1.6% and nine in ten within 7%, soft ones worst, but no intensity was compared with a measurement."}, "notes": ["By symmetry, the optical modes are 17Ag + 13B1g + 12B2g + 18B3g, seen in Raman spectra alone; 18B1u + 17B2u + 11B3u, seen in infrared spectra alone; and 11Au, seen in neither.", "Only a few kinds of bond are examined in naming a mode's motion, so it may also stretch others.", "The lines are at their harmonic, transverse frequencies. Stability away from Γ wasn't calculated. Intensities are areas, averaged over directions and for a mole of the formula as it's written. A relative one has the largest as 100, and is null where symmetry forbids the line. Brackets give the direction of the field that is absorbed. Only the main shares of the kinetic energy are given.", "The values leave out spin–orbit coupling.", "The remaining notes are on the crystal's structure and ground state.", "The gap of a halide in r²SCAN is typically 25 to 35% too narrow, by our tests."], "structure": {"cell": {"a": 8.356, "b": 5.949, "c": 12.428}, "sites": [["K", "4g", 0.25, 0.2875, 0.25], ["Zr", "4h", 0, 0.2493, 0.5851], ["Sn", "4h", 0, 0.2601, 0.9078], ["F", "4e", 0.3559, 0, 0], ["F", "4h", 0, -0.0019, 0.6933], ["F", "4h", 0, 0.3729, 0.4275], ["F", "4h", 0, 0.3828, 0.0836], ["F", "4h", 0, 0.403, 0.7413], ["F", "8i", 0.2343, 0.346, 0.6087]], "relaxed_in": "r²SCAN", "starting_structure": "a measured one from the Crystallography Open Database"}, "values": {"infrared_active_lines": 46, "strongest_line_cm-1": 413, "its_intensity_km_per_mol": 849, "total_intensity_km_per_mol": 3639, "highest_polar_longitudinal_frequency_cm-1": 561, "lines": [{"frequency_cm-1": 34, "symmetry": "B1g", "relative_intensity": null, "raman_active": true, "kinetic_energy": "F 38%, Sn 37%"}, {"frequency_cm-1": 41, "symmetry": "B2u (∥ b)", "relative_intensity": 0, "raman_active": false, "kinetic_energy": "F 46%, Zr 31%, Sn 23%"}, {"frequency_cm-1": 44, "symmetry": "B1g", "relative_intensity": null, "raman_active": true, "kinetic_energy": "K 51%, F 44%"}, {"frequency_cm-1": 45, "symmetry": "Au", "relative_intensity": null, "raman_active": false, "kinetic_energy": "F 75%, Sn 17%"}, {"frequency_cm-1": 45, "symmetry": "B2g", "relative_intensity": null, "raman_active": true, "kinetic_energy": "F 97%"}, {"frequency_cm-1": 50, "symmetry": "Au", "relative_intensity": null, "raman_active": false, "kinetic_energy": "F 58%, Sn 23%, Zr 18%"}, {"frequency_cm-1": 54, "symmetry": "B2g", "relative_intensity": null, "raman_active": true, "kinetic_energy": "F 47%, Sn 40%"}, {"frequency_cm-1": 55, "symmetry": "B3u (∥ a)", "relative_intensity": 0, "raman_active": false, "kinetic_energy": "K 54%, F 40%"}, {"frequency_cm-1": 57, "symmetry": "B1u (∥ c)", "relative_intensity": 2, "raman_active": false, "kinetic_energy": "F 34%, Sn 32%, Zr 22%"}, {"frequency_cm-1": 72, "symmetry": "B3u (∥ a)", "relative_intensity": 2, "raman_active": false, "kinetic_energy": "K 51%, F 47%"}, {"frequency_cm-1": 75, "symmetry": "B1u (∥ c)", "relative_intensity": 2, "raman_active": false, "kinetic_energy": "Sn 48%, F 27%, Zr 23%"}, {"frequency_cm-1": 76, "symmetry": "B1g", "relative_intensity": null, "raman_active": true, "kinetic_energy": "K 64%, F 34%"}, {"frequency_cm-1": 80, "symmetry": "B2u (∥ b)", "relative_intensity": 0, "raman_active": false, "kinetic_energy": "Sn 59%, F 28%"}, {"frequency_cm-1": 81, "symmetry": "B1u (∥ c)", "relative_intensity": 11, "raman_active": false, "kinetic_energy": "K 67%, F 21%"}, {"frequency_cm-1": 83, "symmetry": "B3g", "relative_intensity": null, "raman_active": true, "kinetic_energy": "K 90%"}, {"frequency_cm-1": 87, "symmetry": "B1g", "relative_intensity": null, "raman_active": true, "kinetic_energy": "F 73%, Sn 16%"}, {"frequency_cm-1": 91, "symmetry": "Ag", "relative_intensity": null, "raman_active": true, "kinetic_energy": "Sn 57%, K 30%"}, {"frequency_cm-1": 93, "symmetry": "B2g", "relative_intensity": null, "raman_active": true, "kinetic_energy": "F 74%, Sn 22%"}, {"frequency_cm-1": 95, "symmetry": "B3u (∥ a)", "relative_intensity": 0, "raman_active": false, "kinetic_energy": "K 62%, F 24%"}, {"frequency_cm-1": 96, "symmetry": "B1u (∥ c)", "relative_intensity": 2, "raman_active": false, "kinetic_energy": "Sn 42%, K 37%, F 16%"}, {"frequency_cm-1": 98, "symmetry": "B2u (∥ b)", "relative_intensity": 0, "raman_active": false, "kinetic_energy": "Sn 46%, F 30%, Zr 24%"}, {"frequency_cm-1": 100, "symmetry": "B3g", "relative_intensity": null, "raman_active": true, "kinetic_energy": "Sn 71%"}, {"frequency_cm-1": 106, "symmetry": "Au", "relative_intensity": null, "raman_active": false, "kinetic_energy": "F 36%, Sn 30%, K 26%"}, {"frequency_cm-1": 107, "symmetry": "B1g", "relative_intensity": null, "raman_active": true, "kinetic_energy": "K 54%, F 45%"}, {"frequency_cm-1": 111, "symmetry": "B2g", "relative_intensity": null, "raman_active": true, "kinetic_energy": "K 43%, F 42%, Sn 15%"}, {"frequency_cm-1": 116, "symmetry": "B2g", "relative_intensity": null, "raman_active": true, "kinetic_energy": "F 71%, K 17%"}, {"frequency_cm-1": 117, "symmetry": "B3u (∥ a)", "relative_intensity": 17, "raman_active": false, "kinetic_energy": "F 50%, Sn 24%, K 19%"}, {"frequency_cm-1": 120, "symmetry": "Au", "relative_intensity": null, "raman_active": false, "kinetic_energy": "K 68%, F 25%"}, {"frequency_cm-1": 121, "symmetry": "B3g", "relative_intensity": null, "raman_active": true, "kinetic_energy": "F 43%, K 31%, Sn 18%"}, {"frequency_cm-1": 122, "symmetry": "B1g", "relative_intensity": null, "raman_active": true, "kinetic_energy": "F 72%, Sn 19%"}, {"frequency_cm-1": 122, "symmetry": "Ag", "relative_intensity": null, "raman_active": true, "kinetic_energy": "Sn 43%, K 38%"}, {"frequency_cm-1": 123, "symmetry": "B1u (∥ c)", "relative_intensity": 4, "raman_active": false, "kinetic_energy": "K 64%, F 24%"}, {"frequency_cm-1": 131, "symmetry": "B2g", "relative_intensity": null, "raman_active": true, "kinetic_energy": "F 62%, K 32%"}, {"frequency_cm-1": 132, "symmetry": "Au", "relative_intensity": null, "raman_active": false, "kinetic_energy": "F 87%"}, {"frequency_cm-1": 133, "symmetry": "B2u (∥ b)", "relative_intensity": 9, "raman_active": false, "kinetic_energy": "K 82%"}, {"frequency_cm-1": 134, "symmetry": "B1u (∥ c)", "relative_intensity": 3, "raman_active": false, "kinetic_energy": "F 92%"}, {"frequency_cm-1": 137, "symmetry": "Ag", "relative_intensity": null, "raman_active": true, "kinetic_energy": "F 54%, K 20%, Sn 18%"}, {"frequency_cm-1": 140, "symmetry": "B1g", "relative_intensity": null, "raman_active": true, "kinetic_energy": "F 86%"}, {"frequency_cm-1": 140, "symmetry": "B3g", "relative_intensity": null, "raman_active": true, "kinetic_energy": "K 57%, Sn 25%, F 18%"}, {"frequency_cm-1": 145, "symmetry": "B2u (∥ b)", "relative_intensity": 4, "raman_active": false, "kinetic_energy": "F 94%"}, {"frequency_cm-1": 148, "symmetry": "B3u (∥ a)", "relative_intensity": 13, "raman_active": false, "kinetic_energy": "F 86%"}, {"frequency_cm-1": 162, "symmetry": "Ag", "relative_intensity": null, "raman_active": true, "kinetic_energy": "F 44%, Sn 26%, Zr 19%"}, {"frequency_cm-1": 171, "symmetry": "B1g", "relative_intensity": null, "raman_active": true, "kinetic_energy": "F 63%, Zr 34%"}, {"frequency_cm-1": 171, "symmetry": "B3g", "relative_intensity": null, "raman_active": true, "kinetic_energy": "F 72%, Zr 25%"}, {"frequency_cm-1": 173, "symmetry": "B3u (∥ a)", "relative_intensity": 0, "raman_active": false, "kinetic_energy": "F 92%"}, {"frequency_cm-1": 177, "symmetry": "Au", "relative_intensity": null, "raman_active": false, "kinetic_energy": "F 90%"}, {"frequency_cm-1": 181, "symmetry": "B3g", "relative_intensity": null, "raman_active": true, "kinetic_energy": "Sn 59%, F 26%"}, {"frequency_cm-1": 181, "symmetry": "B2g", "relative_intensity": null, "raman_active": true, "kinetic_energy": "F 55%, Zr 41%"}, {"frequency_cm-1": 181, "symmetry": "Ag", "relative_intensity": null, "raman_active": true, "kinetic_energy": "F 46%, Sn 37%, Zr 16%"}, {"frequency_cm-1": 191, "symmetry": "B2u (∥ b)", "relative_intensity": 0, "raman_active": false, "kinetic_energy": "F 80%, Zr 19%"}, {"frequency_cm-1": 192, "symmetry": "B3u (∥ a)", "relative_intensity": 19, "raman_active": false, "kinetic_energy": "F 88%"}, {"frequency_cm-1": 193, "symmetry": "Au", "relative_intensity": null, "raman_active": false, "kinetic_energy": "F 88%"}, {"frequency_cm-1": 193, "symmetry": "B1u (∥ c)", "relative_intensity": 16, "raman_active": false, "kinetic_energy": "F 80%, Zr 18%"}, {"frequency_cm-1": 212, "symmetry": "B1g", "relative_intensity": null, "raman_active": true, "kinetic_energy": "F 95%"}, {"frequency_cm-1": 213, "symmetry": "B2g", "relative_intensity": null, "raman_active": true, "kinetic_energy": "F 94%"}, {"frequency_cm-1": 222, "symmetry": "B3g", "relative_intensity": null, "raman_active": true, "kinetic_energy": "F 53%, Zr 46%"}, {"frequency_cm-1": 225, "symmetry": "B1u (∥ c)", "relative_intensity": 26, "raman_active": false, "kinetic_energy": "F 80%", "motion": "stretches Sn–F"}, {"frequency_cm-1": 226, "symmetry": "Ag", "relative_intensity": null, "raman_active": true, "kinetic_energy": "F 57%, Zr 41%"}, {"frequency_cm-1": 232, "symmetry": "B2u (∥ b)", "relative_intensity": 11, "raman_active": false, "kinetic_energy": "F 82%"}, {"frequency_cm-1": 234, "symmetry": "B1g", "relative_intensity": null, "raman_active": true, "kinetic_energy": "F 94%"}, {"frequency_cm-1": 237, "symmetry": "B2g", "relative_intensity": null, "raman_active": true, "kinetic_energy": "F 99%"}, {"frequency_cm-1": 244, "symmetry": "B2u (∥ b)", "relative_intensity": 18, "raman_active": false, "kinetic_energy": "F 82%, Zr 17%"}, {"frequency_cm-1": 248, "symmetry": "B1u (∥ c)", "relative_intensity": 12, "raman_active": false, "kinetic_energy": "F 85%"}, {"frequency_cm-1": 249, "symmetry": "Ag", "relative_intensity": null, "raman_active": true, "kinetic_energy": "F 78%, Zr 18%"}, {"frequency_cm-1": 249, "symmetry": "B3g", "relative_intensity": null, "raman_active": true, "kinetic_energy": "F 77%"}, {"frequency_cm-1": 252, "symmetry": "B3u (∥ a)", "relative_intensity": 3, "raman_active": false, "kinetic_energy": "F 98%"}, {"frequency_cm-1": 253, "symmetry": "B1u (∥ c)", "relative_intensity": 4, "raman_active": false, "kinetic_energy": "F 79%, Zr 20%"}, {"frequency_cm-1": 268, "symmetry": "Au", "relative_intensity": null, "raman_active": false, "kinetic_energy": "F 100%"}, {"frequency_cm-1": 275, "symmetry": "B3g", "relative_intensity": null, "raman_active": true, "kinetic_energy": "F 84%, Zr 15%", "motion": "stretches Sn–F"}, {"frequency_cm-1": 276, "symmetry": "Ag", "relative_intensity": null, "raman_active": true, "kinetic_energy": "F 88%", "motion": "stretches Sn–F"}, {"frequency_cm-1": 277, "symmetry": "B2u (∥ b)", "relative_intensity": 8, "raman_active": false, "kinetic_energy": "F 90%"}, {"frequency_cm-1": 283, "symmetry": "B1g", "relative_intensity": null, "raman_active": true, "kinetic_energy": "F 77%, Zr 19%"}, {"frequency_cm-1": 294, "symmetry": "B3g", "relative_intensity": null, "raman_active": true, "kinetic_energy": "F 68%, Zr 30%"}, {"frequency_cm-1": 297, "symmetry": "B1u (∥ c)", "relative_intensity": 16, "raman_active": false, "kinetic_energy": "F 84%", "motion": "stretches Sn–F"}, {"frequency_cm-1": 298, "symmetry": "B2u (∥ b)", "relative_intensity": 11, "raman_active": false, "kinetic_energy": "F 83%", "motion": "stretches Sn–F"}, {"frequency_cm-1": 300, "symmetry": "B3u (∥ a)", "relative_intensity": 6, "raman_active": false, "kinetic_energy": "F 98%"}, {"frequency_cm-1": 304, "symmetry": "Ag", "relative_intensity": null, "raman_active": true, "kinetic_energy": "F 61%, Zr 35%"}, {"frequency_cm-1": 309, "symmetry": "Ag", "relative_intensity": null, "raman_active": true, "kinetic_energy": "F 94%", "motion": "stretches Sn–F and Zr–F"}, {"frequency_cm-1": 310, "symmetry": "B2g", "relative_intensity": null, "raman_active": true, "kinetic_energy": "F 86%"}, {"frequency_cm-1": 312, "symmetry": "Au", "relative_intensity": null, "raman_active": false, "kinetic_energy": "F 97%"}, {"frequency_cm-1": 326, "symmetry": "B2u (∥ b)", "relative_intensity": 0, "raman_active": false, "kinetic_energy": "F 91%"}, {"frequency_cm-1": 326, "symmetry": "B1u (∥ c)", "relative_intensity": 4, "raman_active": false, "kinetic_energy": "F 87%"}, {"frequency_cm-1": 338, "symmetry": "B3u (∥ a)", "relative_intensity": 0, "raman_active": false, "kinetic_energy": "F 80%, Zr 18%"}, {"frequency_cm-1": 340, "symmetry": "B1u (∥ c)", "relative_intensity": 6, "raman_active": false, "kinetic_energy": "F 97%"}, {"frequency_cm-1": 343, "symmetry": "Au", "relative_intensity": null, "raman_active": false, "kinetic_energy": "F 87%"}, {"frequency_cm-1": 347, "symmetry": "B3g", "relative_intensity": null, "raman_active": true, "kinetic_energy": "F 94%"}, {"frequency_cm-1": 348, "symmetry": "B2u (∥ b)", "relative_intensity": 19, "raman_active": false, "kinetic_energy": "F 99%", "motion": "stretches Zr–F and Sn–F"}, {"frequency_cm-1": 359, "symmetry": "Ag", "relative_intensity": null, "raman_active": true, "kinetic_energy": "F 96%", "motion": "stretches Sn–F"}, {"frequency_cm-1": 363, "symmetry": "B1g", "relative_intensity": null, "raman_active": true, "kinetic_energy": "F 99%", "motion": "stretches Zr–F"}, {"frequency_cm-1": 363, "symmetry": "B2g", "relative_intensity": null, "raman_active": true, "kinetic_energy": "F 98%", "motion": "stretches Zr–F"}, {"frequency_cm-1": 365, "symmetry": "B2u (∥ b)", "relative_intensity": 21, "raman_active": false, "kinetic_energy": "F 91%"}, {"frequency_cm-1": 370, "symmetry": "B3g", "relative_intensity": null, "raman_active": true, "kinetic_energy": "F 91%", "motion": "stretches Sn–F"}, {"frequency_cm-1": 376, "symmetry": "B1u (∥ c)", "relative_intensity": 0, "raman_active": false, "kinetic_energy": "F 97%", "motion": "stretches Zr–F"}, {"frequency_cm-1": 381, "symmetry": "Ag", "relative_intensity": null, "raman_active": true, "kinetic_energy": "F 99%", "motion": "stretches Zr–F"}, {"frequency_cm-1": 387, "symmetry": "B3g", "relative_intensity": null, "raman_active": true, "kinetic_energy": "F 96%"}, {"frequency_cm-1": 396, "symmetry": "Ag", "relative_intensity": null, "raman_active": true, "kinetic_energy": "F 93%"}, {"frequency_cm-1": 403, "symmetry": "B1g", "relative_intensity": null, "raman_active": true, "kinetic_energy": "F 79%, Zr 21%", "motion": "stretches Zr–F"}, {"frequency_cm-1": 404, "symmetry": "B2u (∥ b)", "relative_intensity": 0, "raman_active": false, "kinetic_energy": "F 99%", "motion": "stretches Zr–F"}, {"frequency_cm-1": 405, "symmetry": "B1u (∥ c)", "relative_intensity": 10, "raman_active": false, "kinetic_energy": "F 88%", "motion": "stretches Zr–F"}, {"frequency_cm-1": 405, "symmetry": "B2g", "relative_intensity": null, "raman_active": true, "kinetic_energy": "F 76%, Zr 23%", "motion": "stretches Zr–F"}, {"frequency_cm-1": 407, "symmetry": "B3g", "relative_intensity": null, "raman_active": true, "kinetic_energy": "F 92%", "motion": "stretches Zr–F"}, {"frequency_cm-1": 413, "symmetry": "B3u (∥ a)", "relative_intensity": 100, "raman_active": false, "kinetic_energy": "F 63%, Zr 35%", "motion": "stretches Zr–F"}, {"frequency_cm-1": 419, "symmetry": "Au", "relative_intensity": null, "raman_active": false, "kinetic_energy": "F 57%, Zr 41%", "motion": "stretches Zr–F"}, {"frequency_cm-1": 432, "symmetry": "Ag", "relative_intensity": null, "raman_active": true, "kinetic_energy": "F 94%", "motion": "stretches Zr–F"}, {"frequency_cm-1": 435, "symmetry": "B1u (∥ c)", "relative_intensity": 3, "raman_active": false, "kinetic_energy": "F 94%", "motion": "stretches Zr–F and Sn–F"}, {"frequency_cm-1": 438, "symmetry": "B3g", "relative_intensity": null, "raman_active": true, "kinetic_energy": "F 91%", "motion": "stretches Zr–F"}, {"frequency_cm-1": 443, "symmetry": "B2u (∥ b)", "relative_intensity": 2, "raman_active": false, "kinetic_energy": "F 89%", "motion": "stretches Zr–F"}, {"frequency_cm-1": 465, "symmetry": "Ag", "relative_intensity": null, "raman_active": true, "kinetic_energy": "F 79%, Zr 21%", "motion": "stretches Zr–F"}, {"frequency_cm-1": 483, "symmetry": "B1u (∥ c)", "relative_intensity": 25, "raman_active": false, "kinetic_energy": "F 81%, Zr 18%", "motion": "stretches Zr–F"}, {"frequency_cm-1": 486, "symmetry": "B3g", "relative_intensity": null, "raman_active": true, "kinetic_energy": "F 98%", "motion": "stretches Zr–F"}, {"frequency_cm-1": 492, "symmetry": "Ag", "relative_intensity": null, "raman_active": true, "kinetic_energy": "F 98%", "motion": "stretches Zr–F"}, {"frequency_cm-1": 495, "symmetry": "B3g", "relative_intensity": null, "raman_active": true, "kinetic_energy": "F 87%", "motion": "stretches Zr–F"}, {"frequency_cm-1": 510, "symmetry": "B2u (∥ b)", "relative_intensity": 12, "raman_active": false, "kinetic_energy": "F 74%, Zr 24%", "motion": "stretches Zr–F"}, {"frequency_cm-1": 550, "symmetry": "B3g", "relative_intensity": null, "raman_active": true, "kinetic_energy": "F 90%", "motion": "stretches Zr–F"}, {"frequency_cm-1": 551, "symmetry": "Ag", "relative_intensity": null, "raman_active": true, "kinetic_energy": "F 93%", "motion": "stretches Zr–F"}, {"frequency_cm-1": 556, "symmetry": "B1u (∥ c)", "relative_intensity": 0, "raman_active": false, "kinetic_energy": "F 99%", "motion": "stretches Zr–F"}, {"frequency_cm-1": 557, "symmetry": "B2u (∥ b)", "relative_intensity": 0, "raman_active": false, "kinetic_energy": "F 99%", "motion": "stretches Zr–F"}]}, "ground_state": {"method": "r²SCAN", "program": "dft", "energy_above_hull_meV_per_atom": 0, "magnetic_order": "none"}, "notes_on_the_results": {"notes": ["The Born charges, as means over directions and each element's atoms, are 1.27 for K, 4.89 for Zr, 3.02 for Sn and −1.31 for F. A line's dipole needn't follow from the mean Born charges, since their principal values run from −2.84 to −0.56 for F."]}, "run_times": {"this_property": ["r²SCAN DFPT Γ-point phonons, permittivity and Born charges with their ground state (40 atoms, 16 k-points, further k-points of its own for the field's response): 19 min on 4 vCPUs (Intel Xeon Platinum 8259CL)."]}}